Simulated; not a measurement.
{"formula": "Y2Co3", "space_group": "Immm", "property": "plasma frequency and Fermi velocity", "method": {"name": "r²SCAN", "program": "The DFT code and BoltzTraP2 26.3.1", "known_error": "In our tests on 28 metals, its plasma frequencies missed the measured ones by 13% in the median and were mostly too high, most of all in the magnets Fe and FeSn, at 1.7 and 2.6 times the measured."}, "notes": ["BoltzTraP2 interpolated the bands from 3456 irreducible k-points. The sums over the Fermi surface are at 300 K, without spin–orbit coupling. The plasma frequency is Drude's, unscreened. All electrons are taken to have one mean free path λ, which isn't calculated. Correlations that make electrons heavier are left out.", "These are the figures of the magnetic order that is given, and can change much with that order.", "The remaining notes are on the crystal's structure and ground state.", "r²SCAN can give a metal moments that are too large, or that the real one lacks, and can choose the wrong order."], "values": {"plasma_frequency_eV": 2.9, "rms_fermi_velocity_1e5_m_per_s": 3.39, "resistivity_times_mean_free_path_1e-16_ohm_m2": 22.0, "lowest_plasma_frequency_eV": 1.79, "highest_plasma_frequency_eV": 3.43, "resistivity_times_mean_free_path_along_best_axis_1e-16_ohm_m2": 15.1, "resistivity_times_mean_free_path_along_worst_axis_1e-16_ohm_m2": 53.3}, "structure": {"cell": {"a": 4.221, "b": 4.833, "c": 8.778}, "sites": [["Y", "4i", 0, 0, 0.3091], ["Co", "2b", 0, 0.5, 0.5], ["Co", "4g", 0, 0.2539, 0]], "relaxed_in": "r²SCAN", "starting_structure": "a calculated one from the Alexandria database"}, "ground_state": {"method": "r²SCAN", "program": "dft", "energy_above_hull_meV_per_atom": 0, "magnetic_order": "antiferromagnetic"}, "notes_on_the_results": {"notes": ["The plasma frequency is 3.43 eV along a, 3.20 along b and 1.79 along c, with a root mean square of 2.90. On their own k-mesh, these sums have 0.50 states per eV and atom at the Fermi level.", "The resistivity times λ is 15.1 × 10⁻¹⁶ Ω m² along a, 19.4 along b and 53.3 along c, with a harmonic mean of 22.0."]}, "run_times": {"this_property": ["r²SCAN single point with band energies, 17 runs (10 atoms, 480 k-points, spin-polarised): from 21 s (bands at 90 k-points) to 66 s (bands at 320 k-points) on 16 vCPUs (Intel Xeon), summing to 13 min.", "BoltzTraP2, band interpolation and Boltzmann transport, 4 runs (10 atoms, 16 bands): from 5 s (90 irreducible k-points) to 13 s (1,326 irreducible k-points) on 4 vCPUs (AMD EPYC), summing to 29 s.", "BoltzTraP2, band interpolation and Boltzmann transport (10 atoms, 16 bands, 3,456 irreducible k-points): 49 s on 32 vCPUs (Intel Xeon).", "Together these used 3.9 vCPU-hours."]}}